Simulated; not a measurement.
{"formula": "Co2Zn11", "space_group": "I-43m", "property": "orbital make-up of the electronic states", "method": {"name": "r²SCAN, with Löwdin's projections of the states", "program": "our DFT code", "known_error": "In our tests on 61 crystals, our DFT code and VASP agreed within 0.05 eV on a centre and 1 point on a share nine times in ten, but another choice of orbitals often changes a share by 10 to 60% of itself, and typically moves a centre by 0.1 eV, or by 0.3 for an early metal's d and 0.7 for a metal's p."}, "notes": ["Our DFT code projects the states on free atoms' orbitals, made orthogonal by Löwdin's method, and our own script averages over energy, so counts and shares are approximate.", "A shell's centre is the mean energy of the middle 80% of its filled states, over all its element's atoms, and its marks are the means around their 10% and 90% points. Its count includes its share of the bonds, so a formally empty shell has one too.", "In our tests against measurement (in arXiv:1505.05245 and arXiv:2007.11150), r²SCAN put the d states of Zn and Cd 1.6 to 3.2 eV too high.", "Energies are from the Fermi level, and states are counted down to −12 eV, or −17 for Zn 3d. A shell may have gaps between its marks, so its centre is a mean and needn't be a level. Weight in a distant band can pull a mark far out, and the centre too.", "Densities of states are of both spins, and are converged to about 5%, except beside narrow peaks and in dips. Those at the Fermi level are averaged over about 0.1 eV, so beside a steep edge they take in its tail.", "The remaining notes are on the crystal's structure and ground state.", "r²SCAN can give a metal moments that are too large, or that the real one lacks, and can choose the wrong order."], "caution": "Some of these results are doubtful; see the notes after them.", "values": {"filled_shells": {"Co 3d": {"electrons_per_atom": 8.2, "centre_eV": -1.63, "lower_mark_eV": -3.2, "upper_mark_eV": -0.6}, "Zn 3d": {"electrons_per_atom": 10.0, "centre_eV": -7.74, "lower_mark_eV": -8.5, "upper_mark_eV": -7.1}}, "states_at_the_fermi_level_per_eV_per_atom": 0.26, "mean_states_per_eV_per_atom_in_ranges_from_the_fermi_level": {"−1.5 to 0 eV": 0.59, "−0.3 to 0 eV": 0.33, "0 to 0.3 eV": 0.27, "0 to 1.5 eV": 0.26}, "shares_at_the_fermi_level_percent": {"Co 3d": 57, "Zn 3d": 2, "the rest": 41}, "states_at_the_fermi_level_per_eV_per_atom_of_its_element": {"Co 3d": 0.96, "Zn 3d": 0.005}}, "structure": {"cell": {"a": 8.837}, "sites": [["Co", "8c", 0.1727, 0.1727, 0.1727], ["Zn", "8c", 0.3964, 0.3964, 0.3964], ["Zn", "12e", 0.3552, 0, 0], ["Zn", "24g", 0.1949, 0.1949, 0.4524]], "relaxed_in": "r²SCAN", "starting_structure": "a measured one from the Crystallography Open Database"}, "ground_state": {"method": "r²SCAN", "program": "our DFT code", "energy_above_hull_meV_per_atom": 0, "magnetic_order": "ferromagnetic"}, "notes_on_the_results": {"notes": ["Within 1.5 eV of the Fermi level the density of states, per eV and atom and averaged over about 0.1 eV, is highest (0.89) at −0.95 eV. It stays above half of that from −2.83 to −0.53 eV, which reaches beyond those 1.5 eV. Within 1.5 eV of the Fermi level it is lowest (0.19) at +0.55 eV.", "The rest of the states lies in shells that aren't named, such as most elements' outer s, or in no orbital, as between the atoms. At the Fermi level it is so large that the named shells are a poor description. Most metals' empty p shells aren't projected on, so their neighbours' counts and shares take in part of that weight."]}, "run_times": {"this_property": ["Our DFT code, r²SCAN single point with density of states (26 atoms, 6×6×6 k-mesh, 11×11×11 k-mesh for the density of states, spin-polarised): 3.0 min on 16 vCPUs (AMD EPYC)."]}}